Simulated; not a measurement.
{"material": "amorphous Al₇₅Si₁₆Y₉ oxynitride with 39% N", "nominal_atomic_percent": {"Al": 32.3, "N": 22.21, "O": 34.73, "Si": 6.89, "Y": 3.88}, "how_its_cells_were_made": "The learned potential PET-MAD-S 1.6 cooled 6 melts of about 101 atoms (starting temperature 3400 to 4100 K) at 75 to 90 K/ps, with its pressure corrected to DFT's, to 45% of their starting temperature, and then to 300 K in a few ps. VASP, in r²SCAN+rVV10 without spin, then relaxed each glass's atoms and volume at 0 K. Springs kept the hot anions from pairing. So fast a quench leaves more disorder than a real glass has, and the composition may really crystallise or unmix.", "cell": "Number 2 of 6. One cell's values scatter about the glass's.", "atoms_in_the_cell": {"Al": 33, "N": 23, "O": 35, "Si": 7, "Y": 4}, "structure": {"method": "A learned potential's quench, last relaxed in r²SCAN+rVV10 by our DFT code.", "cubic_cell_side_angstrom": 10.596, "positions_angstrom": {"Al": [[2.6, 5.04, 10.46], [7.86, 8.27, 6.89], [7.44, 6.0, 4.69], [6.89, 7.06, 1.26], [3.55, 0.23, 9.43], [2.99, 3.61, 2.98], [10.24, 9.87, 5.86], [1.86, 7.98, 6.45], [9.16, 1.56, 8.79], [8.75, 4.74, 9.34], [9.25, 0.66, 3.45], [9.67, 2.97, 1.1], [2.37, 0.48, 6.71], [1.02, 2.02, 4.66], [4.69, 4.5, 5.25], [3.69, 0.72, 3.8], [4.82, 9.36, 5.89], [10.58, 9.11, 1.24], [10.57, 6.07, 1.03], [0.11, 4.62, 3.6], [5.2, 1.65, 7.36], [4.41, 5.68, 1.71], [2.77, 6.23, 4.44], [5.36, 5.53, 9.76], [8.24, 0.46, 1.16], [6.71, 9.64, 9.92], [9.69, 6.33, 7.04], [2.1, 0.92, 1.64], [5.22, 0.48, 1.15], [0.74, 9.8, 8.9], [9.11, 3.45, 6.04], [4.15, 2.94, 0.24], [7.0, 2.29, 10.09]], "N": [[7.75, 0.6, 4.48], [2.3, 1.9, 3.32], [3.7, 7.87, 6.29], [0.39, 1.1, 8.99], [3.35, 4.18, 1.33], [8.43, 1.99, 6.95], [3.57, 1.16, 7.89], [7.01, 6.82, 3.13], [4.99, 10.05, 10.24], [2.87, 1.55, 0.0], [5.74, 2.26, 0.9], [4.06, 6.67, 3.24], [5.6, 9.11, 4.22], [9.3, 6.11, 10.41], [8.8, 3.02, 10.05], [7.83, 0.54, 9.96], [7.48, 8.12, 10.46], [1.14, 9.66, 6.95], [8.67, 1.97, 2.23], [9.15, 4.65, 7.46], [10.25, 8.83, 10.07], [5.83, 5.84, 5.7], [8.64, 9.88, 6.78]], "O": [[3.95, 6.41, 0.01], [1.54, 7.52, 4.56], [4.89, 3.16, 6.41], [1.55, 6.29, 0.43], [1.85, 4.86, 3.59], [10.4, 3.32, 4.73], [0.63, 2.09, 0.94], [3.46, 10.53, 5.36], [9.37, 10.07, 2.09], [4.65, 3.81, 3.66], [3.79, 0.06, 2.14], [5.37, 1.21, 3.82], [10.59, 7.53, 2.22], [1.76, 2.08, 6.21], [1.51, 9.85, 1.57], [6.15, 2.44, 8.57], [4.99, 6.1, 8.13], [1.54, 3.7, 9.49], [10.24, 4.49, 1.91], [8.37, 6.92, 5.9], [9.97, 6.05, 4.2], [2.41, 9.48, 9.48], [4.09, 4.12, 9.46], [9.92, 8.76, 4.54], [3.1, 5.05, 5.79], [6.02, 5.49, 0.93], [5.39, 8.1, 1.64], [6.08, 8.3, 6.97], [8.81, 7.48, 8.18], [10.55, 0.63, 4.64], [6.98, 4.97, 9.25], [7.78, 4.15, 4.88], [6.07, 0.34, 6.53], [0.75, 6.76, 7.01], [6.7, 10.5, 2.06]], "Si": [[9.01, 7.69, 9.82], [6.41, 10.49, 3.72], [0.01, 7.5, 3.89], [5.05, 6.95, 6.78], [5.49, 7.67, 3.25], [7.75, 0.6, 6.23], [1.31, 2.11, 10.0]], "Y": [[6.71, 2.87, 3.09], [2.81, 3.56, 7.5], [3.3, 8.46, 0.68], [6.74, 4.28, 7.29]]}}, "density": {"method": "The volume that VASP's r²SCAN+rVV10 gave after the learned potential's quench.", "known_error": "It was 4% from the measured density (root mean square) in 45 oxide glasses and dense films.", "g_per_cm3": 3.24}, "thermal_conductivity": {"method": "Calculated by the harmonic theory of Allen and Feldman, in r²SCAN+rVV10 without spin, by our plane-wave PAW DFT code. That relaxed the cell's atoms again at its volume, to 0.003 eV/Å, and found its force constants by perturbation theory, at 500 eV and Γ. They were interpolated to 4×4×4 wavevectors, with the long-ranged forces of the Born charges. A mode's diffusivity sums its couplings to the others by the heat flux, and we gave that sum's delta function a Gaussian's standard deviation of 1.5 meV, which is four spacings of the lower half of the modes. The modes have Bose–Einstein statistics, and the structure is frozen at every temperature. Anharmonicity, the long free paths of sound waves, any electrons' heat and a film's interfaces are left out.", "known_error": "It usually reads low, and it failed its check on films. For about 55 bulk oxide glasses at room temperature, it gave a median 0.8 of the measured value, and 0.65 to 1.1 for eight in ten. About a quarter of those were measured as diffusivities, which we multiplied by our own heat capacities. For 19 oxide and nitride films the median was 0.8 too, but that range was 0.5 to 1.6, and it predicted the changes between one laboratory's films no better than assuming none. In–Zn and In–Ga–Zn oxides read 0.45 to 0.75, and no oxide of Hf or Zr could be checked. Other temperatures are nearly unchecked, and the cold values can be much lower still, as Si₃N₄'s was at 100 K.", "at_300_k_w_per_m_k": 1.22, "along_x_y_and_z_at_300_k_w_per_m_k": [1.27, 1.22, 1.19], "by_temperature_w_per_m_k": {"100 K": 0.473, "150 K": 0.751, "200 K": 0.96, "250 K": 1.11, "300 K": 1.22, "400 K": 1.37, "500 K": 1.45, "600 K": 1.5}}, "dielectric_response": {"method": "Perturbation theory in r²SCAN+rVV10 by our DFT code, on a shifted 2×2×2 mesh, with the ions' part from the harmonic modes at Γ. One soft mode can dominate that part in a cell.", "known_error": "These weren't themselves checked against measurements. In 356 oxide cells both constants were a median 2% above those of a method in VASP, whose static constant erred by about 25% against measured oxides. That one was 1.6 to 1.8 times too high for five of nine films with much La or Zr, and only 0.4 to 0.6 of the four highest measured constants, those of Nb₂O₅, SrTa₂O₆, LaLuO₃ and a bismuth borate.", "electronic_dielectric_constant": 3.45, "static_dielectric_constant": 10.2, "mean_born_charges_e": {"Al": 2.66, "N": -2.31, "O": -2.02, "Si": 3.05, "Y": 3.66}}, "run_times": ["r²SCAN+rVV10 relaxation, perturbation theory with a field and Allen–Feldman sums in our DFT code (102 atoms): 387 s on 16 vCPUs (AMD EPYC)."]}